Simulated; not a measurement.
{"formula": "ZrAgIn", "space_group": "P-6m2", "property": "optical response and colour of a metal", "method": {"name": "r²SCAN", "program": "dft", "known_error": "In our tests on 21 metals, its reflectance near 633 nm missed the measured one by 4 percentage points in the median, but by 19 to 28 in copper, TiN and AuAl₂, and in an earlier test by 38 in VN."}, "notes": ["The spectrum is that of independent particles, without local fields or spin–orbit coupling. The free electrons' damping isn't calculated, but taken as 0.1 eV. The transitions between bands are smeared by 0.1 eV, and their lifetimes, which would smooth peaks and dips, are left out.", "A reflectance is a flat surface's at normal incidence, and the colour is that of its mirror reflection in daylight. They and ε are means over polarisations. The film is free-standing and has that mean ε, and the sunlight is AM1.5G. The sphere is far smaller than the wavelength, and a value for a range is a mean over photon energy. The dip is the lowest clear local minimum from 390 to 750 nm, and its place is only rough.", "r²SCAN puts the filled d bands of Ag too high, so any transitions from them begin too low, in a true metal by some tenths of an eV.", "The lowest plasmon is taken as the first energy at which ε₁ rises through zero with an ε₂ under 2, or under 5 if that zero is sharp. The strongest peak of energy loss can lie far higher. Over 8 eV ε₁ often grazes zero, so the plasmon can be many eV wide, and another zero could have counted. Its energy hasn't been tested against measurement."], "structure": {"cell": {"a": 4.734, "c": 9.566}, "sites": [["Zr", "1a", 0, 0, 0], ["Zr", "2g", 0, 0, 0.3322], ["Ag", "1d", "1/3", "2/3", 0.5], ["Ag", "2i", "2/3", "1/3", 0.1927], ["In", "1f", "2/3", "1/3", 0.5], ["In", "2h", "1/3", "2/3", 0.1584]], "relaxed_in": "r²SCAN", "starting_structure": "a calculated one, made by putting other elements into a structure from the Materials Project or the Crystallography Open Database and relaxing it with the learned potential PET-OMat"}, "values": {"unscreened_plasma_energy_of_free_electrons_eV": 2.4, "least_unscreened_plasma_energy_over_polarisations_eV": 1.94, "polarisation_of_plasmon_and_onset": "along c", "lowest_plasmon_eV": 12.97, "interband_onset_eV": null, "reflectance_percent": {"450 nm": 44, "550 nm": 49, "633 nm": 56, "650 nm": 57}, "permittivity_at_633_nm": {"ε1": -1.0, "ε2": 19}, "dip_in_reflectance": {"wavelength_nm": 400, "reflectance_percent": 38}, "interband_ε2": {"0.5 eV": 38, "0.75 eV": 57, "1 eV": 37, "1.25 eV": 25, "1.5 eV": 23, "2 eV": 18, "3 eV": 10, "5 eV": 12}, "plasmonic_quality_−ε1/ε2_at_633_nm": 0.05, "colour_CIELAB": {"L*": 76, "a*": 2, "b*": 6, "C*": 7}, "sunlight_absorbed_by_an_opaque_piece_percent": 46, "daylight_through_a_10_nm_film_percent": 29, "width_of_hyperbolic_range_eV": 0.0, "absorption_of_a_small_sphere_in_water_um2_per_um3": {"400 to 700 nm": 17, "700 to 1350 nm": 4.2}, "mean_interband_ε2_from_800_to_2500_nm": 37}, "ground_state": {"method": "r²SCAN", "program": "dft", "energy_above_hull_meV_per_atom": 42, "magnetic_order": "none"}, "notes_on_the_results": {"notes": ["The free electrons' plasma energy is 2.40 eV (1.9 across c and 3.1 along c). The plasmon is given for light polarised along c, where the crystal conducts best. That polarisation's ε₁ first rises through zero at 0.35 eV, but with an ε₂ of 45 that is too damped to count as a plasmon. The lowest zero that is sharp, or has little loss, is the plasmon at 12.97 eV.", "Up to 8 eV, the mean ε₂ of the transitions between bands has local peaks of 59 at 0.8 eV, 15 at 4.0 eV and 14 at 5.2 eV. For light polarised along c, the ε₂ of the transitions between bands is already over 1 at 0.3 eV, the lowest energy that is looked at, so no onset is given. A clear window, in which it stays under 1 just above the plasmon, is looked for only where the plasmon lies under 5 eV.", "At 633 nm, by axis, ε is 2.1 + 22i across c and −7.3 + 14i along c. Depending on the polarisation, it reflects 53% across c and 61% along c, a contrast of 7 points by the unrounded values.", "Between 0.5 and 5 eV, a small sphere of it in water absorbs with its most prominent peak at 4.56 eV, where its cross-section for each volume is 47 μm² per μm³ and ε is −1.1 + 9.1i for the polarisation that absorbs most. The sphere's plasmon needs ε₁ near −3.5 and a small ε₂.", "From 0.82 eV to 2.97 eV, ε₁ is negative for one polarisation and positive for another, and that is the widest of several such stretches. But to count as hyperbolic it has to be larger in size than ε₂ in both, and no such range is 0.05 eV wide. Within that stretch it comes nearest at 1.36 eV, where ε is 15 + 20i across c and −19 + 29i along c."]}, "run_times": {"this_property": ["r²SCAN single point with independent-particle optics (9 atoms, 405 k-points, 136 bands, k·p interpolation between the k-points): 78 s on 4 vCPUs (AMD EPYC)."]}}